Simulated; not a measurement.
{"formula": "K2TlYO4", "space_group": "P2/m", "property": "spin–orbit splittings at the band edges", "method": {"name": "r²SCAN with spin–orbit coupling", "program": "dft", "known_error": "In our tests on 11 semiconductors with no atom heavier than tellurium, r²SCAN's split-off energies were typically 5% under the measured ones (in Carrier and Wei, arXiv:cond-mat/0403409), while its gaps are usually too narrow, and its spin splittings have had only one test against measurement (Sakano et al., arXiv:1205.3005)."}, "notes": ["The bands, and so the gap, were made self-consistent with spin–orbit coupling, with no atom moved.", "The crystal has an inversion, which with time reversal keeps every level twofold, so no band's spins are split.", "Coordinates of k are in the reciprocal axes of the conventional cell.", "The remaining notes are on the crystal's structure and ground state.", "The gap in r²SCAN is typically 20 to 30% too narrow, by our tests."], "values": {"r²SCAN_gap_without_the_coupling_eV": 1.83, "r²SCAN_gap_with_the_coupling_eV": 1.82, "valence_top_at": "zone-boundary point k = (0.5, 0, 0)", "conduction_bottom_at": "Γ", "valence_spin_splitting_meV": 0, "valence_spin_splitting_coefficient_α_eV_Å": 0, "conduction_spin_splitting_meV": 0, "conduction_spin_splitting_coefficient_α_eV_Å": 0}, "structure": {"cell": {"a": 5.946, "b": 3.448, "c": 6.526, "beta": 108.31}, "sites": [["K", "1a", 0, 0, 0], ["K", "1e", 0.5, 0.5, 0], ["Tl", "1f", 0, 0.5, 0.5], ["Y", "1g", 0.5, 0, 0.5], ["O", "2m", 0.2329, 0, 0.694], ["O", "2n", 0.2787, 0.5, 0.3064]], "relaxed_in": "r²SCAN", "starting_structure": "a calculated one from the Alexandria database"}, "ground_state": {"method": "r²SCAN", "program": "dft", "energy_above_hull_meV_per_atom": 21, "magnetic_order": "none"}, "notes_on_the_results": {"notes": ["Without the coupling, neither edge is a threefold level that lies clear of the other bands, so no split-off energy is given."]}, "run_times": {"this_property": ["r²SCAN+SOC single point with band energies (8 atoms, 80 k-points, with a search for the band edges over many further k-points): 11 s on 16 vCPUs (Intel Xeon)."]}}